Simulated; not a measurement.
{"formula": "CaZn2N2", "space_group": "P-3m1", "property": "relaxed structure and ground state", "method": {"name": "r²SCAN", "program": "VASP 6.6.1", "in_general": "The crystal is relaxed with density functional theory in VASP, a plane-wave PAW code, using r²SCAN, a meta-GGA functional, with spin. DFT starts from a learned potential's guess (PET-MAD or PET-OMat) where that lies near the starting structure, and from the starting structure too where the guess goes far. A few collinear magnetic orders are tried wherever a moment survives, and the relaxation keeps the starting symmetry unless such an order lowers it. All this is at 0 K, for perfectly ordered crystals, without zero-point energy, spin–orbit coupling, a Hubbard U or long-range dispersion forces. VASP gives the energies, forces and stresses, and our own optimiser moves the atoms and the cell, with the stress corrected for the finite cutoff."}, "structure": {"cell": {"a": 3.443, "c": 5.977}, "sites": [["Ca", "1a", 0, 0, 0], ["Zn", "2d", "1/3", "2/3", 0.3617], ["N", "2d", "1/3", "2/3", 0.739]], "relaxed_in": "r²SCAN", "starting_structure": "a calculated one from the Materials Project", "before_relaxation": {"space_group": "P-3m1", "cell": {"a": 3.446, "c": 5.99}, "sites": [["Ca", "1a", 0, 0, 0], ["Zn", "2d", "1/3", "2/3", 0.362], ["N", "2d", "1/3", "2/3", 0.7384]]}}, "values": {"volume_Å3_per_atom": 12.27, "density_g_per_cm3": 5.38, "formation_energy_eV_per_atom": -0.546, "cohesive_energy_eV_per_atom": 3.46, "band_gap_eV": 1.14, "least_direct_gap_eV": 1.14, "magnetic_order": "none"}, "notes_on_the_results": {"notes": ["Relaxed CaZn₂N₂: space group P-3m1, 5 atoms in the primitive cell, 12.27 Å³ per atom, 5.38 g/cm³", "Neighbours: Ca has 6 N at 2.53 Å and 6 Zn at 2.94 Å [CaN₆ octahedron, angles 86 to 94°]. Zn has 4 N (3 at 2.08 and 1 at 2.26 Å), 3 Zn at 2.59 Å and 3 Ca at 2.94 Å [ZnN₄ tetrahedron]. N has 4 Zn (3 at 2.08 and 1 at 2.26 Å) and 3 Ca at 2.53 Å. The shortest Ca–Ca distance is 3.44 Å.", "Formation energy: −0.546 eV per atom, from fcc Ca (space group Fm-3m), hcp Zn (space group P6_3/mmc) and N₂ molecules.", "Magnetism: no moments survive from a start with parallel spins.", "Band gap (r²SCAN): 1.14 eV, direct, at Γ."]}, "run_times": {"this_calculation": ["VASP, r²SCAN single point, 2 runs (5 atoms): 42 s (81 k-points, spin-polarised, light settings) and 78 s (375 k-points) on 4 vCPUs (AMD EPYC).", "The learned potential PET-OMat, finite-difference Hessian to precondition DFT's relaxation (5 atoms): 12 s on 4 vCPUs (Intel Xeon).", "VASP, r²SCAN relaxation (5 atoms, 81 k-points, 2 steps): 63 s on 4 vCPUs (AMD EPYC).", "VASP, r²SCAN single point with band energies (5 atoms, 196 k-points, bands at 120 k-points): 2.0 min on 4 vCPUs (AMD EPYC).", "Together these used 21 vCPU-minutes."]}}